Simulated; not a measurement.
{"material": "amorphous Y₀.₇Mg₀.₃O₁.₃₅ on GaN", "family": "amorphous insulators on GaN and silicon carbide", "design": {"channel": "GaN", "host": "Y", "guest": "Mg", "share": 0.3, "nitrogen": 0}, "what": "one periodic stack of amorphous Y₀.₇Mg₀.₃O₁.₃₅ and GaN(0001), with two interfaces", "formula": "Ga120Mg14Y32H18N120O71", "method": "Quenched from the melt with the learned potential PET-MAD, and partly relaxed in r²SCAN with the channel's inner planes held. The barriers use this stack's line-up, HSE06 edges for the channel, and dielectric-dependent PBE0 edges for the vibrating glass. The channel is two mirrored halves, whose backs are capped with hydrogen and face each other across a gap.", "check_against_measurements": {"summary": "Barriers for holes were compared with 18 photoemission values from three groups, mostly of simple oxides on GaN. A change of insulator within one group's values was 0.63 eV off, against 1.03 eV for predicting no change, but among the metal oxides alone it was hardly better than predicting no change. Barriers for electrons failed the same check (1.6 eV off, no better than no change), and oxynitrides, the interface's own dipole and the other properties are unchecked.", "properties": {"barrier for holes": {"bar": "missed, with an error in a change of 0.63 eV, where 0.5 was allowed and predicting no change gives 1.03", "least_change_taken_as_resolved": "0.65 eV"}}, "failed": {"barrier for electrons": "an error in a change of 1.63 eV, against a bar of 0.50 and 1.60 for predicting no change"}}, "known_limit": "Against 12 measured cases on GaN and SiC, ten of this method's conduction edges were within about 0.8 eV, as often high as low. MgO's was about 3 eV too low, and that of an oxide of Al and Ti 1.5 eV too high. So a change in the barrier for electrons between insulators was no better than predicting none.", "caveats": ["By our own rule, a cell is partly crystallised if its cations' strongest Bragg peak is over half a perfect crystal's. Glassy ones have 0.15 to 0.4 of it, and some lie between.", "The hybrid's gaps of these glasses can miss those of real films by about 2 eV either way. Silica's is 9.9 eV against a measured 8.9 (Afanas'ev and Stesmans, 2000), and MgO's barriers on GaN are 2.3 eV for holes and 0.1 for electrons, against a measured 1.2 and 2.8 (Supardan and colleagues, 2019)."], "quench_ps": 13.8, "partly_crystallised": false, "strongest_bragg_peak_of_the_cations": 0.231, "barriers_ev": {"electrons": 1.603, "holes": 0.885}, "r2scan_gap_at_one_k_point_ev": 2.353, "largest_force_left_ev_angstrom": 0.156, "structure_from_learned_potential": {"lattice_angstrom": [[9.567, 5.524, 0.0], [-9.567, 5.524, 0.0], [0.0, 0.0, 46.246]], "sites_fractional": [["Ga", 0.0002, 0.4972, 0.6052], ["Ga", 0.1626, 0.8324, 0.609], ["Ga", 0.9891, 0.9862, 0.6098], ["Ga", 0.1671, 0.333, 0.6105], ["Ga", 0.3298, 0.6635, 0.6083], ["Ga", 0.3279, 0.1653, 0.6091], ["Ga", 0.4993, 0.5021, 0.6078], ["Ga", 0.6622, 0.8491, 0.6034], ["Ga", 0.4962, 0.9978, 0.5978], ["Ga", 0.6626, 0.3245, 0.6044], ["Ga", 0.8344, 0.6593, 0.607], ["Ga", 0.8462, 0.1701, 0.605], ["N", 0.1668, 0.6692, 0.5934], ["N", 0.3294, 0.0002, 0.5933], ["N", 0.1587, 0.1599, 0.5954], ["N", 0.3324, 0.4984, 0.5939], ["N", 0.4882, 0.8278, 0.5904], ["N", 0.4965, 0.333, 0.5935], ["N", 0.6669, 0.6735, 0.595], ["N", 0.8369, 0.001, 0.5911], ["N", 0.6696, 0.1603, 0.5915], ["N", 0.8294, 0.4928, 0.5918], ["N", 0.998, 0.8282, 0.5932], ["N", 0.0083, 0.3367, 0.5917], ["Ga", 0.1673, 0.6677, 0.5512], ["Ga", 0.3298, 0.0, 0.5501], ["Ga", 0.1645, 0.1659, 0.5524], ["Ga", 0.3324, 0.499, 0.5515], ["Ga", 0.498, 0.8303, 0.5486], ["Ga", 0.4986, 0.3333, 0.551], ["Ga", 0.6669, 0.6669, 0.5514], ["Ga", 0.8353, 0.0005, 0.5499], ["Ga", 0.6692, 0.1676, 0.5491], ["Ga", 0.8336, 0.4999, 0.5501], ["Ga", 0.9998, 0.8333, 0.5511], ["Ga", 0.0025, 0.3344, 0.5503], ["N", 0.0, 0.5, 0.5367], ["N", 0.1667, 0.8333, 0.5367], ["N", 0.0, 0.0, 0.5367], ["N", 0.1667, 0.3333, 0.5367], ["N", 0.3333, 0.6667, 0.5367], ["N", 0.3333, 0.1667, 0.5367], ["N", 0.5, 0.5, 0.5367], ["N", 0.6667, 0.8333, 0.5367], ["N", 0.5, 0.0, 0.5367], ["N", 0.6667, 0.3333, 0.5367], ["N", 0.8333, 0.6667, 0.5367], ["N", 0.8333, 0.1667, 0.5367], ["Ga", 0.0, 0.5, 0.4944], ["Ga", 0.1667, 0.8333, 0.4944], ["Ga", 0.0, 0.0, 0.4944], ["Ga", 0.1667, 0.3333, 0.4944], ["Ga", 0.3333, 0.6667, 0.4944], ["Ga", 0.3333, 0.1667, 0.4944], ["Ga", 0.5, 0.5, 0.4944], ["Ga", 0.6667, 0.8333, 0.4944], ["Ga", 0.5, 0.0, 0.4944], ["Ga", 0.6667, 0.3333, 0.4944], ["Ga", 0.8333, 0.6667, 0.4944], ["Ga", 0.8333, 0.1667, 0.4944], ["N", 0.1667, 0.6667, 0.4805], ["N", 0.3333, 1.0, 0.4805], ["N", 0.1667, 0.1667, 0.4805], ["N", 0.3333, 0.5, 0.4805], ["N", 0.5, 0.8333, 0.4805], ["N", 0.5, 0.3333, 0.4805], ["N", 0.6667, 0.6667, 0.4805], ["N", 0.8333, 1.0, 0.4805], ["N", 0.6667, 0.1667, 0.4805], ["N", 0.8333, 0.5, 0.4805], ["N", 0.0, 0.8333, 0.4805], ["N", 1.0, 0.3333, 0.4805], ["Ga", 0.1667, 0.6667, 0.4382], ["Ga", 0.3333, 1.0, 0.4382], ["Ga", 0.1667, 0.1667, 0.4382], ["Ga", 0.3333, 0.5, 0.4382], ["Ga", 0.5, 0.8333, 0.4382], ["Ga", 0.5, 0.3333, 0.4382], ["Ga", 0.6667, 0.6667, 0.4382], ["Ga", 0.8333, 1.0, 0.4382], ["Ga", 0.6667, 0.1667, 0.4382], ["Ga", 0.8333, 0.5, 0.4382], ["Ga", 0.0, 0.8333, 0.4382], ["Ga", 1.0, 0.3333, 0.4382], ["N", 0.0, 0.5, 0.4244], ["N", 0.1667, 0.8333, 0.4244], ["N", 0.0, 0.0, 0.4244], ["N", 0.1667, 0.3333, 0.4244], ["N", 0.3333, 0.6667, 0.4244], ["N", 0.3333, 0.1667, 0.4244], ["N", 0.5, 0.5, 0.4244], ["N", 0.6667, 0.8333, 0.4244], ["N", 0.5, 0.0, 0.4244], ["N", 0.6667, 0.3333, 0.4244], ["N", 0.8333, 0.6667, 0.4244], ["N", 0.8333, 0.1667, 0.4244], ["Ga", 0.0, 0.5, 0.3821], ["Ga", 0.1667, 0.8333, 0.3821], ["Ga", 0.0, 0.0, 0.3821], ["Ga", 0.1667, 0.3333, 0.3821], ["Ga", 0.3333, 0.6667, 0.3821], ["Ga", 0.3333, 0.1667, 0.3821], ["Ga", 0.5, 0.5, 0.3821], ["Ga", 0.6667, 0.8333, 0.3821], ["Ga", 0.5, 0.0, 0.3821], ["Ga", 0.6667, 0.3333, 0.3821], ["Ga", 0.8333, 0.6667, 0.3821], ["Ga", 0.8333, 0.1667, 0.3821], ["N", 0.1667, 0.6667, 0.3682], ["N", 0.3333, 1.0, 0.3682], ["N", 0.1667, 0.1667, 0.3682], ["N", 0.3333, 0.5, 0.3682], ["N", 0.5, 0.8333, 0.3682], ["N", 0.5, 0.3333, 0.3682], ["N", 0.6667, 0.6667, 0.3682], ["N", 0.8333, 1.0, 0.3682], ["N", 0.6667, 0.1667, 0.3682], ["N", 0.8333, 0.5, 0.3682], ["N", 0.0, 0.8333, 0.3682], ["N", 1.0, 0.3333, 0.3682], ["H", 0.3333, 1.0, 0.3462], ["H", 0.1667, 0.1667, 0.3462], ["H", 0.3333, 0.5, 0.3462], ["H", 0.5, 0.8333, 0.3462], ["H", 0.6667, 0.6667, 0.3462], ["H", 0.6667, 0.1667, 0.3462], ["H", 0.8333, 0.5, 0.3462], ["H", 0.0, 0.8333, 0.3462], ["H", 1.0, 0.3333, 0.3462], ["Ga", 0.004, 0.4992, 0.0013], ["Ga", 0.1673, 0.8339, 0.0018], ["Ga", 0.0007, 0.9992, 0.9992], ["Ga", 0.1686, 0.3318, 0.999], ["Ga", 0.3332, 0.6693, 0.0001], ["Ga", 0.3324, 0.1648, 0.9996], ["Ga", 0.5031, 0.4976, 0.001], ["Ga", 0.669, 0.8329, 0.0001], ["Ga", 0.4992, 0.998, 0.008], ["Ga", 0.6637, 0.3288, 0.9987], ["Ga", 0.8385, 0.6653, 0.9994], ["Ga", 0.8347, 0.1643, 0.9974], ["N", 0.1671, 0.6664, 0.0151], ["N", 0.3348, 0.0015, 0.0154], ["N", 0.1674, 0.1662, 0.0136], ["N", 0.3354, 0.5009, 0.0132], ["N", 0.5018, 0.8323, 0.0145], ["N", 0.5001, 0.3296, 0.0139], ["N", 0.67, 0.6656, 0.0138], ["N", 0.8344, 0.001, 0.0134], ["N", 0.669, 0.1653, 0.0132], ["N", 0.8325, 0.4947, 0.0133], ["N", 0.9993, 0.8328, 0.0143], ["N", 0.0, 0.3294, 0.0132], ["Ga", 0.1667, 0.6665, 0.0567], ["Ga", 0.332, 0.0006, 0.0575], ["Ga", 0.1665, 0.1667, 0.0558], ["Ga", 0.3333, 0.4996, 0.0557], ["Ga", 0.5003, 0.8312, 0.0572], ["Ga", 0.5001, 0.3327, 0.056], ["Ga", 0.6676, 0.6664, 0.0559], ["Ga", 0.834, 0.0006, 0.0556], ["Ga", 0.6696, 0.1689, 0.0565], ["Ga", 0.8332, 0.4998, 0.0557], ["Ga", 0.9991, 0.8333, 0.0562], ["Ga", 0.0002, 0.3325, 0.0557], ["N", 0.0, 0.5, 0.07], ["N", 0.1667, 0.8333, 0.07], ["N", 0.0, 0.0, 0.07], ["N", 0.1667, 0.3333, 0.07], ["N", 0.3333, 0.6667, 0.07], ["N", 0.3333, 0.1667, 0.07], ["N", 0.5, 0.5, 0.07], ["N", 0.6667, 0.8333, 0.07], ["N", 0.5, 0.0, 0.07], ["N", 0.6667, 0.3333, 0.07], ["N", 0.8333, 0.6667, 0.07], ["N", 0.8333, 0.1667, 0.07], ["Ga", 0.0, 0.5, 0.1123], ["Ga", 0.1667, 0.8333, 0.1123], ["Ga", 0.0, 0.0, 0.1123], ["Ga", 0.1667, 0.3333, 0.1123], ["Ga", 0.3333, 0.6667, 0.1123], ["Ga", 0.3333, 0.1667, 0.1123], ["Ga", 0.5, 0.5, 0.1123], ["Ga", 0.6667, 0.8333, 0.1123], ["Ga", 0.5, 0.0, 0.1123], ["Ga", 0.6667, 0.3333, 0.1123], ["Ga", 0.8333, 0.6667, 0.1123], ["Ga", 0.8333, 0.1667, 0.1123], ["N", 0.1667, 0.6667, 0.1262], ["N", 0.3333, 1.0, 0.1262], ["N", 0.1667, 0.1667, 0.1262], ["N", 0.3333, 0.5, 0.1262], ["N", 0.5, 0.8333, 0.1262], ["N", 0.5, 0.3333, 0.1262], ["N", 0.6667, 0.6667, 0.1262], ["N", 0.8333, 1.0, 0.1262], ["N", 0.6667, 0.1667, 0.1262], ["N", 0.8333, 0.5, 0.1262], ["N", 0.0, 0.8333, 0.1262], ["N", 1.0, 0.3333, 0.1262], ["Ga", 0.1667, 0.6667, 0.1685], ["Ga", 0.3333, 1.0, 0.1685], ["Ga", 0.1667, 0.1667, 0.1685], ["Ga", 0.3333, 0.5, 0.1685], ["Ga", 0.5, 0.8333, 0.1685], ["Ga", 0.5, 0.3333, 0.1685], ["Ga", 0.6667, 0.6667, 0.1685], ["Ga", 0.8333, 1.0, 0.1685], ["Ga", 0.6667, 0.1667, 0.1685], ["Ga", 0.8333, 0.5, 0.1685], ["Ga", 0.0, 0.8333, 0.1685], ["Ga", 1.0, 0.3333, 0.1685], ["N", 0.0, 0.5, 0.1823], ["N", 0.1667, 0.8333, 0.1823], ["N", 0.0, 0.0, 0.1823], ["N", 0.1667, 0.3333, 0.1823], ["N", 0.3333, 0.6667, 0.1823], ["N", 0.3333, 0.1667, 0.1823], ["N", 0.5, 0.5, 0.1823], ["N", 0.6667, 0.8333, 0.1823], ["N", 0.5, 0.0, 0.1823], ["N", 0.6667, 0.3333, 0.1823], ["N", 0.8333, 0.6667, 0.1823], ["N", 0.8333, 0.1667, 0.1823], ["Ga", 0.0, 0.5, 0.2246], ["Ga", 0.1667, 0.8333, 0.2246], ["Ga", 0.0, 0.0, 0.2246], ["Ga", 0.1667, 0.3333, 0.2246], ["Ga", 0.3333, 0.6667, 0.2246], ["Ga", 0.3333, 0.1667, 0.2246], ["Ga", 0.5, 0.5, 0.2246], ["Ga", 0.6667, 0.8333, 0.2246], ["Ga", 0.5, 0.0, 0.2246], ["Ga", 0.6667, 0.3333, 0.2246], ["Ga", 0.8333, 0.6667, 0.2246], ["Ga", 0.8333, 0.1667, 0.2246], ["N", 0.1667, 0.6667, 0.2385], ["N", 0.3333, 1.0, 0.2385], ["N", 0.1667, 0.1667, 0.2385], ["N", 0.3333, 0.5, 0.2385], ["N", 0.5, 0.8333, 0.2385], ["N", 0.5, 0.3333, 0.2385], ["N", 0.6667, 0.6667, 0.2385], ["N", 0.8333, 1.0, 0.2385], ["N", 0.6667, 0.1667, 0.2385], ["N", 0.8333, 0.5, 0.2385], ["N", 0.0, 0.8333, 0.2385], ["N", 1.0, 0.3333, 0.2385], ["H", 0.3333, 1.0, 0.2605], ["H", 0.1667, 0.1667, 0.2605], ["H", 0.3333, 0.5, 0.2605], ["H", 0.5, 0.8333, 0.2605], ["H", 0.6667, 0.6667, 0.2605], ["H", 0.6667, 0.1667, 0.2605], ["H", 0.8333, 0.5, 0.2605], ["H", 0.0, 0.8333, 0.2605], ["H", 1.0, 0.3333, 0.2605], ["O", 0.1427, 0.0546, 0.701], ["Y", 0.0292, 0.183, 0.8049], ["O", 0.6408, 0.8898, 0.6413], ["O", 0.9984, 0.4976, 0.6444], ["O", 0.2926, 0.1578, 0.8971], ["O", 0.7269, 0.5526, 0.8701], ["O", 0.6421, 0.2796, 0.6429], ["Y", 0.4776, 0.2976, 0.9303], ["O", 0.6095, 0.3915, 0.697], ["Y", 0.6986, 0.7408, 0.6582], ["O", 0.4605, 0.3975, 0.7974], ["O", 0.6694, 0.8235, 0.9609], ["Mg", 0.6786, 0.6639, 0.9472], ["O", 0.2229, 0.8473, 0.7052], ["O", 0.3301, 0.1545, 0.9602], ["O", 0.19, 0.3599, 0.7782], ["O", 0.0595, 0.2572, 0.7184], ["Mg", 0.8351, 0.4825, 0.9462], ["O", 0.3905, 0.4301, 0.7245], ["Y", 0.4042, 0.083, 0.8688], ["Y", 0.224, 0.55, 0.7526], ["O", 0.3307, 0.6841, 0.9609], ["Y", 0.0049, 0.6061, 0.8113], ["Mg", 0.7039, 0.1845, 0.9261], ["O", 0.5082, 0.2912, 0.8477], ["Y", 0.5598, 0.1988, 0.7239], ["Y", 0.9211, 0.7382, 0.8866], ["O", 0.943, 0.0141, 0.8387], ["Y", 0.0005, 0.8208, 0.6931], ["O", 0.5888, 0.8996, 0.8203], ["O", 0.9597, 0.5948, 0.6987], ["Mg", 0.8322, 0.7565, 0.7672], ["O", 0.7705, 0.0757, 0.9008], ["O", 0.0039, 0.0018, 0.9596], ["O", 0.4925, 0.5568, 0.8479], ["O", 0.1204, 0.0696, 0.7834], ["O", 0.3365, 0.1666, 0.6484], ["O", 0.8523, 0.3854, 0.9117], ["O", 0.9441, 0.9411, 0.649], ["O", 0.7632, 0.8749, 0.7563], ["Y", 0.3615, 0.8486, 0.8179], ["Y", 0.211, 0.2127, 0.7386], ["Mg", 0.2899, 0.0112, 0.6749], ["O", 0.6612, 0.3153, 0.9584], ["Y", 0.2036, 0.892, 0.7535], ["O", 0.8328, 0.6457, 0.9593], ["Y", 0.3257, 0.4934, 0.8169], ["O", 0.841, 0.1451, 0.783], ["Mg", 0.5061, 0.3284, 0.66], ["O", 0.7828, 0.4268, 0.8175], ["O", 0.5119, 0.4942, 0.9607], ["O", 0.8087, 0.0279, 0.6958], ["O", 0.3624, 0.1313, 0.7515], ["O", 0.3273, 0.6587, 0.6481], ["Mg", 0.3815, 0.3504, 0.8673], ["Y", 0.1519, 0.6589, 0.6713], ["O", 0.362, 0.8674, 0.8642], ["O", 0.1655, 0.8442, 0.649], ["Y", 0.7496, 0.0074, 0.8545], ["Y", 0.8313, 0.9626, 0.9299], ["O", 0.6029, 0.0026, 0.7367], ["Mg", 0.4863, 0.4962, 0.7625], ["O", 0.4454, 0.4533, 0.9047], ["Y", 0.6858, 0.0864, 0.6667], ["O", 0.7879, 0.2075, 0.8441], ["O", 0.2128, 0.0268, 0.8413], ["O", 0.9993, 0.962, 0.8987], ["O", 0.4737, 0.0755, 0.8087], ["Mg", 0.1139, 0.0936, 0.8664], ["O", 0.8318, 0.1648, 0.957], ["Y", 0.3469, 0.1733, 0.8046], ["O", 0.78, 0.7297, 0.6998], ["Y", 0.8406, 0.1732, 0.7345], ["O", 0.5723, 0.2032, 0.9011], ["O", 0.8791, 0.1845, 0.6436], ["O", 0.1615, 0.8271, 0.7997], ["Y", 0.7563, 0.3672, 0.8682], ["O", 0.4372, 0.631, 0.778], ["O", 0.2155, 0.6139, 0.828], ["Mg", 0.7225, 0.8554, 0.7164], ["O", 0.7284, 0.299, 0.7553], ["O", 0.8177, 0.6331, 0.6463], ["O", 0.9853, 0.6071, 0.8593], ["O", 0.1102, 0.7653, 0.9091], ["O", 0.25, 0.6022, 0.7069], ["Y", 0.4221, 0.839, 0.7112], ["O", 0.9833, 0.7726, 0.7431], ["Y", 0.0213, 0.1458, 0.6741], ["Y", 0.8634, 0.5259, 0.7408], ["Y", 0.8109, 0.4412, 0.6691], ["O", 0.1864, 0.5269, 0.9102], ["O", 0.7721, 0.2635, 0.6989], ["Y", 0.6552, 0.5249, 0.8227], ["O", 0.0118, 0.5067, 0.9608], ["Y", 0.1592, 0.9854, 0.9331], ["O", 0.5406, 0.7154, 0.6982], ["O", 0.7293, 0.7465, 0.9082], ["O", 0.8693, 0.7204, 0.8079], ["O", 0.1831, 0.8486, 0.9634], ["O", 0.4786, 0.04, 0.6867], ["Y", 0.3422, 0.5083, 0.679], ["O", 0.2104, 0.2864, 0.8419], ["O", 0.3456, 0.7978, 0.7578], ["O", 0.1856, 0.3379, 0.6506], ["O", 0.1751, 0.348, 0.9589], ["O", 0.5115, 0.5098, 0.649], ["Mg", 0.6078, 0.5548, 0.7131], ["Y", 0.1863, 0.6631, 0.876], ["Y", 0.3478, 0.5241, 0.9381], ["O", 0.6842, 0.5671, 0.7533], ["Mg", 0.0456, 0.9129, 0.8148], ["O", 0.0297, 0.5351, 0.7672], ["Y", 0.702, 0.2149, 0.8004], ["Mg", 0.1671, 0.6886, 0.9438], ["Y", 0.5864, 0.8639, 0.7745], ["Y", 0.0084, 0.3452, 0.9318], ["Mg", 0.5942, 0.6047, 0.8835]]}, "structure_after_r2scan": {"lattice_angstrom": [[9.567, 5.524, 0.0], [-9.567, 5.524, 0.0], [0.0, 0.0, 46.246]], "sites_fractional": [["Ga", 0.9999, 0.4984, 0.6056], ["Ga", 0.1624, 0.8337, 0.6089], ["Ga", 0.9891, 0.9872, 0.6101], ["Ga", 0.1671, 0.334, 0.6106], ["Ga", 0.3289, 0.6643, 0.6084], ["Ga", 0.3278, 0.1664, 0.6091], ["Ga", 0.4989, 0.5037, 0.608], ["Ga", 0.6621, 0.8507, 0.6034], ["Ga", 0.4967, 0.9982, 0.5987], ["Ga", 0.6627, 0.3254, 0.6046], ["Ga", 0.8334, 0.6603, 0.6071], ["Ga", 0.846, 0.1711, 0.6054], ["N", 0.1663, 0.6702, 0.5934], ["N", 0.33, 0.0013, 0.5935], ["N", 0.1585, 0.161, 0.5955], ["N", 0.3321, 0.4995, 0.594], ["N", 0.4878, 0.8281, 0.5904], ["N", 0.4968, 0.3345, 0.5936], ["N", 0.6664, 0.6749, 0.5949], ["N", 0.8374, 0.0023, 0.5913], ["N", 0.6697, 0.1613, 0.5916], ["N", 0.8293, 0.4939, 0.5919], ["N", 0.9972, 0.8291, 0.5933], ["N", 0.0083, 0.3381, 0.5919], ["Ga", 0.1672, 0.6678, 0.5514], ["Ga", 0.3301, 0.0002, 0.5504], ["Ga", 0.1643, 0.166, 0.5525], ["Ga", 0.3323, 0.4992, 0.5516], ["Ga", 0.4977, 0.8305, 0.5489], ["Ga", 0.4986, 0.3336, 0.5512], ["Ga", 0.6667, 0.6671, 0.5516], ["Ga", 0.8355, 0.0009, 0.5501], ["Ga", 0.6691, 0.1675, 0.5494], ["Ga", 0.8336, 0.5, 0.5503], ["Ga", 0.9997, 0.8334, 0.5513], ["Ga", 0.0026, 0.3347, 0.5505], ["N", 0.0, 0.5, 0.5367], ["N", 0.1667, 0.8333, 0.5367], ["N", 0.0, 0.0, 0.5367], ["N", 0.1667, 0.3333, 0.5367], ["N", 0.3333, 0.6667, 0.5367], ["N", 0.3333, 0.1667, 0.5367], ["N", 0.5, 0.5, 0.5367], ["N", 0.6667, 0.8333, 0.5367], ["N", 0.5, 0.0, 0.5367], ["N", 0.6667, 0.3333, 0.5367], ["N", 0.8333, 0.6667, 0.5367], ["N", 0.8333, 0.1667, 0.5367], ["Ga", 0.0, 0.5, 0.4944], ["Ga", 0.1667, 0.8333, 0.4944], ["Ga", 0.0, 0.0, 0.4944], ["Ga", 0.1667, 0.3333, 0.4944], ["Ga", 0.3333, 0.6667, 0.4944], ["Ga", 0.3333, 0.1667, 0.4944], ["Ga", 0.5, 0.5, 0.4944], ["Ga", 0.6667, 0.8333, 0.4944], ["Ga", 0.5, 0.0, 0.4944], ["Ga", 0.6667, 0.3333, 0.4944], ["Ga", 0.8333, 0.6667, 0.4944], ["Ga", 0.8333, 0.1667, 0.4944], ["N", 0.1667, 0.6667, 0.4805], ["N", 0.3333, 1.0, 0.4805], ["N", 0.1667, 0.1667, 0.4805], ["N", 0.3333, 0.5, 0.4805], ["N", 0.5, 0.8333, 0.4805], ["N", 0.5, 0.3333, 0.4805], ["N", 0.6667, 0.6667, 0.4805], ["N", 0.8333, 1.0, 0.4805], ["N", 0.6667, 0.1667, 0.4805], ["N", 0.8333, 0.5, 0.4805], ["N", 0.0, 0.8333, 0.4805], ["N", 1.0, 0.3333, 0.4805], ["Ga", 0.1667, 0.6667, 0.4382], ["Ga", 0.3333, 1.0, 0.4382], ["Ga", 0.1667, 0.1667, 0.4382], ["Ga", 0.3333, 0.5, 0.4382], ["Ga", 0.5, 0.8333, 0.4382], ["Ga", 0.5, 0.3333, 0.4382], ["Ga", 0.6667, 0.6667, 0.4382], ["Ga", 0.8333, 1.0, 0.4382], ["Ga", 0.6667, 0.1667, 0.4382], ["Ga", 0.8333, 0.5, 0.4382], ["Ga", 0.0, 0.8333, 0.4382], ["Ga", 1.0, 0.3333, 0.4382], ["N", 0.0, 0.5, 0.4244], ["N", 0.1667, 0.8333, 0.4244], ["N", 0.0, 0.0, 0.4244], ["N", 0.1667, 0.3333, 0.4244], ["N", 0.3333, 0.6667, 0.4244], ["N", 0.3333, 0.1667, 0.4244], ["N", 0.5, 0.5, 0.4244], ["N", 0.6667, 0.8333, 0.4244], ["N", 0.5, 0.0, 0.4244], ["N", 0.6667, 0.3333, 0.4244], ["N", 0.8333, 0.6667, 0.4244], ["N", 0.8333, 0.1667, 0.4244], ["Ga", 0.0, 0.5, 0.3821], ["Ga", 0.1667, 0.8333, 0.3821], ["Ga", 0.0, 0.0, 0.3821], ["Ga", 0.1667, 0.3333, 0.3821], ["Ga", 0.3333, 0.6667, 0.3821], ["Ga", 0.3333, 0.1667, 0.3821], ["Ga", 0.5, 0.5, 0.3821], ["Ga", 0.6667, 0.8333, 0.3821], ["Ga", 0.5, 0.0, 0.3821], ["Ga", 0.6667, 0.3333, 0.3821], ["Ga", 0.8333, 0.6667, 0.3821], ["Ga", 0.8333, 0.1667, 0.3821], ["N", 0.1667, 0.6667, 0.3682], ["N", 0.3333, 1.0, 0.3682], ["N", 0.1667, 0.1667, 0.3682], ["N", 0.3333, 0.5, 0.3682], ["N", 0.5, 0.8333, 0.3682], ["N", 0.5, 0.3333, 0.3682], ["N", 0.6667, 0.6667, 0.3682], ["N", 0.8333, 1.0, 0.3682], ["N", 0.6667, 0.1667, 0.3682], ["N", 0.8333, 0.5, 0.3682], ["N", 0.0, 0.8333, 0.3682], ["N", 1.0, 0.3333, 0.3682], ["H", 0.3333, 1.0, 0.3462], ["H", 0.1667, 0.1667, 0.3462], ["H", 0.3333, 0.5, 0.3462], ["H", 0.5, 0.8333, 0.3462], ["H", 0.6667, 0.6667, 0.3462], ["H", 0.6667, 0.1667, 0.3462], ["H", 0.8333, 0.5, 0.3462], ["H", 0.0, 0.8333, 0.3462], ["H", 1.0, 0.3333, 0.3462], ["Ga", 0.0048, 0.5011, 0.0012], ["Ga", 0.1677, 0.8357, 0.0012], ["Ga", 0.0015, 0.0009, 0.9988], ["Ga", 0.1698, 0.3341, 0.9985], ["Ga", 0.3341, 0.6719, 0.0003], ["Ga", 0.3335, 0.1665, 0.999], ["Ga", 0.5038, 0.4996, 0.0008], ["Ga", 0.6701, 0.8352, 0.9999], ["Ga", 0.4998, 0.9995, 0.0075], ["Ga", 0.6641, 0.3303, 0.9984], ["Ga", 0.8385, 0.6667, 0.9995], ["Ga", 0.8361, 0.1666, 0.9971], ["N", 0.1677, 0.6685, 0.0151], ["N", 0.3354, 0.0031, 0.0151], ["N", 0.1686, 0.1681, 0.0133], ["N", 0.3361, 0.5029, 0.0132], ["N", 0.5031, 0.8343, 0.0146], ["N", 0.5007, 0.3313, 0.0138], ["N", 0.6706, 0.6676, 0.0139], ["N", 0.8357, 0.0031, 0.0133], ["N", 0.6698, 0.1669, 0.013], ["N", 0.8331, 0.4961, 0.0134], ["N", 0.0, 0.8346, 0.0142], ["N", 0.0016, 0.3315, 0.0131], ["Ga", 0.1666, 0.6668, 0.0565], ["Ga", 0.3319, 0.0008, 0.0572], ["Ga", 0.1666, 0.167, 0.0554], ["Ga", 0.3333, 0.4997, 0.0556], ["Ga", 0.5005, 0.8316, 0.057], ["Ga", 0.5, 0.3328, 0.0558], ["Ga", 0.6677, 0.6667, 0.0558], ["Ga", 0.8343, 0.001, 0.0554], ["Ga", 0.6697, 0.1691, 0.0562], ["Ga", 0.8332, 0.4999, 0.0556], ["Ga", 0.9991, 0.8335, 0.0559], ["Ga", 0.0004, 0.3326, 0.0554], ["N", 0.0, 0.5, 0.07], ["N", 0.1667, 0.8333, 0.07], ["N", 0.0, 0.0, 0.07], ["N", 0.1667, 0.3333, 0.07], ["N", 0.3333, 0.6667, 0.07], ["N", 0.3333, 0.1667, 0.07], ["N", 0.5, 0.5, 0.07], ["N", 0.6667, 0.8333, 0.07], ["N", 0.5, 0.0, 0.07], ["N", 0.6667, 0.3333, 0.07], ["N", 0.8333, 0.6667, 0.07], ["N", 0.8333, 0.1667, 0.07], ["Ga", 0.0, 0.5, 0.1123], ["Ga", 0.1667, 0.8333, 0.1123], ["Ga", 0.0, 0.0, 0.1123], ["Ga", 0.1667, 0.3333, 0.1123], ["Ga", 0.3333, 0.6667, 0.1123], ["Ga", 0.3333, 0.1667, 0.1123], ["Ga", 0.5, 0.5, 0.1123], ["Ga", 0.6667, 0.8333, 0.1123], ["Ga", 0.5, 0.0, 0.1123], ["Ga", 0.6667, 0.3333, 0.1123], ["Ga", 0.8333, 0.6667, 0.1123], ["Ga", 0.8333, 0.1667, 0.1123], ["N", 0.1667, 0.6667, 0.1262], ["N", 0.3333, 1.0, 0.1262], ["N", 0.1667, 0.1667, 0.1262], ["N", 0.3333, 0.5, 0.1262], ["N", 0.5, 0.8333, 0.1262], ["N", 0.5, 0.3333, 0.1262], ["N", 0.6667, 0.6667, 0.1262], ["N", 0.8333, 1.0, 0.1262], ["N", 0.6667, 0.1667, 0.1262], ["N", 0.8333, 0.5, 0.1262], ["N", 0.0, 0.8333, 0.1262], ["N", 1.0, 0.3333, 0.1262], ["Ga", 0.1667, 0.6667, 0.1685], ["Ga", 0.3333, 1.0, 0.1685], ["Ga", 0.1667, 0.1667, 0.1685], ["Ga", 0.3333, 0.5, 0.1685], ["Ga", 0.5, 0.8333, 0.1685], ["Ga", 0.5, 0.3333, 0.1685], ["Ga", 0.6667, 0.6667, 0.1685], ["Ga", 0.8333, 1.0, 0.1685], ["Ga", 0.6667, 0.1667, 0.1685], ["Ga", 0.8333, 0.5, 0.1685], ["Ga", 0.0, 0.8333, 0.1685], ["Ga", 1.0, 0.3333, 0.1685], ["N", 0.0, 0.5, 0.1823], ["N", 0.1667, 0.8333, 0.1823], ["N", 0.0, 0.0, 0.1823], ["N", 0.1667, 0.3333, 0.1823], ["N", 0.3333, 0.6667, 0.1823], ["N", 0.3333, 0.1667, 0.1823], ["N", 0.5, 0.5, 0.1823], ["N", 0.6667, 0.8333, 0.1823], ["N", 0.5, 0.0, 0.1823], ["N", 0.6667, 0.3333, 0.1823], ["N", 0.8333, 0.6667, 0.1823], ["N", 0.8333, 0.1667, 0.1823], ["Ga", 0.0, 0.5, 0.2246], ["Ga", 0.1667, 0.8333, 0.2246], ["Ga", 0.0, 0.0, 0.2246], ["Ga", 0.1667, 0.3333, 0.2246], ["Ga", 0.3333, 0.6667, 0.2246], ["Ga", 0.3333, 0.1667, 0.2246], ["Ga", 0.5, 0.5, 0.2246], ["Ga", 0.6667, 0.8333, 0.2246], ["Ga", 0.5, 0.0, 0.2246], ["Ga", 0.6667, 0.3333, 0.2246], ["Ga", 0.8333, 0.6667, 0.2246], ["Ga", 0.8333, 0.1667, 0.2246], ["N", 0.1667, 0.6667, 0.2385], ["N", 0.3333, 1.0, 0.2385], ["N", 0.1667, 0.1667, 0.2385], ["N", 0.3333, 0.5, 0.2385], ["N", 0.5, 0.8333, 0.2385], ["N", 0.5, 0.3333, 0.2385], ["N", 0.6667, 0.6667, 0.2385], ["N", 0.8333, 1.0, 0.2385], ["N", 0.6667, 0.1667, 0.2385], ["N", 0.8333, 0.5, 0.2385], ["N", 0.0, 0.8333, 0.2385], ["N", 1.0, 0.3333, 0.2385], ["H", 0.3333, 1.0, 0.2605], ["H", 0.1667, 0.1667, 0.2605], ["H", 0.3333, 0.5, 0.2605], ["H", 0.5, 0.8333, 0.2605], ["H", 0.6667, 0.6667, 0.2605], ["H", 0.6667, 0.1667, 0.2605], ["H", 0.8333, 0.5, 0.2605], ["H", 0.0, 0.8333, 0.2605], ["H", 1.0, 0.3333, 0.2605], ["O", 0.1421, 0.0597, 0.7016], ["Y", 0.0275, 0.1939, 0.8053], ["O", 0.6405, 0.8931, 0.641], ["O", 0.9975, 0.5017, 0.6446], ["O", 0.2954, 0.168, 0.8967], ["O", 0.7279, 0.5601, 0.8697], ["O", 0.6418, 0.2815, 0.6431], ["Y", 0.4785, 0.3034, 0.9295], ["O", 0.6088, 0.3948, 0.6972], ["Y", 0.6955, 0.7421, 0.6585], ["O", 0.4545, 0.4048, 0.7969], ["O", 0.6706, 0.8269, 0.9608], ["Mg", 0.6801, 0.6677, 0.9469], ["O", 0.2217, 0.8518, 0.7052], ["O", 0.3332, 0.1572, 0.9596], ["O", 0.1863, 0.3715, 0.7788], ["O", 0.0596, 0.2631, 0.7181], ["Mg", 0.8365, 0.4859, 0.9462], ["O", 0.3903, 0.4364, 0.7248], ["Y", 0.4082, 0.095, 0.8674], ["Y", 0.2232, 0.5614, 0.7534], ["O", 0.3321, 0.6905, 0.9613], ["Y", 0.0037, 0.6171, 0.8111], ["Mg", 0.7055, 0.1926, 0.9253], ["O", 0.5037, 0.3022, 0.8463], ["Y", 0.5597, 0.2031, 0.7243], ["Y", 0.9228, 0.7468, 0.8853], ["O", 0.9433, 0.0216, 0.8385], ["Y", 0.9993, 0.8267, 0.6925], ["O", 0.5905, 0.9144, 0.8205], ["O", 0.9587, 0.6007, 0.6987], ["Mg", 0.8309, 0.7629, 0.7676], ["O", 0.7721, 0.0828, 0.9005], ["O", 0.0039, 0.0035, 0.9594], ["O", 0.4914, 0.5654, 0.8479], ["O", 0.1194, 0.0814, 0.7832], ["O", 0.3361, 0.1694, 0.6484], ["O", 0.8566, 0.3926, 0.9117], ["O", 0.9447, 0.9441, 0.6493], ["O", 0.7605, 0.8792, 0.7564], ["Y", 0.3597, 0.8573, 0.8172], ["Y", 0.2102, 0.2203, 0.739], ["Mg", 0.2892, 0.0147, 0.675], ["O", 0.6616, 0.3183, 0.9582], ["Y", 0.2011, 0.8997, 0.753], ["O", 0.8321, 0.6472, 0.9597], ["Y", 0.3234, 0.5027, 0.8172], ["O", 0.838, 0.1479, 0.7827], ["Mg", 0.5055, 0.3307, 0.6602], ["O", 0.7826, 0.4347, 0.8172], ["O", 0.5126, 0.4983, 0.9607], ["O", 0.8086, 0.0317, 0.6963], ["O", 0.3616, 0.137, 0.7519], ["O", 0.3254, 0.6615, 0.6481], ["Mg", 0.379, 0.3585, 0.8674], ["Y", 0.151, 0.6632, 0.6717], ["O", 0.3593, 0.876, 0.8637], ["O", 0.1645, 0.847, 0.6489], ["Y", 0.7523, 0.0178, 0.8542], ["Y", 0.8316, 0.9679, 0.9294], ["O", 0.6024, 0.0121, 0.7368], ["Mg", 0.4858, 0.5087, 0.7627], ["O", 0.4476, 0.4627, 0.9047], ["Y", 0.6853, 0.0897, 0.667], ["O", 0.7995, 0.2204, 0.8432], ["O", 0.2129, 0.0361, 0.841], ["O", 0.0013, 0.9705, 0.8984], ["O", 0.4752, 0.0865, 0.8103], ["Mg", 0.1155, 0.103, 0.8662], ["O", 0.8357, 0.1703, 0.9568], ["Y", 0.3465, 0.1813, 0.8041], ["O", 0.7783, 0.732, 0.6999], ["Y", 0.8415, 0.1797, 0.7344], ["O", 0.5769, 0.2152, 0.8999], ["O", 0.8781, 0.1863, 0.6439], ["O", 0.1608, 0.8389, 0.7995], ["Y", 0.7686, 0.3813, 0.8676], ["O", 0.4375, 0.6433, 0.7787], ["O", 0.2133, 0.6242, 0.8276], ["Mg", 0.7217, 0.8581, 0.7165], ["O", 0.7304, 0.3069, 0.7553], ["O", 0.8133, 0.6338, 0.6462], ["O", 0.9825, 0.6061, 0.8596], ["O", 0.1092, 0.7716, 0.9084], ["O", 0.2506, 0.6089, 0.7074], ["Y", 0.4218, 0.8452, 0.7116], ["O", 0.9807, 0.7791, 0.743], ["Y", 0.0214, 0.15, 0.6745], ["Y", 0.8615, 0.5333, 0.7408], ["Y", 0.8105, 0.4445, 0.6695], ["O", 0.1891, 0.5381, 0.9109], ["O", 0.7713, 0.2671, 0.6991], ["Y", 0.6499, 0.5273, 0.8227], ["O", 0.0126, 0.5099, 0.961], ["Y", 0.16, 0.9897, 0.9324], ["O", 0.5396, 0.721, 0.6981], ["O", 0.7326, 0.7526, 0.9081], ["O", 0.8677, 0.7282, 0.8085], ["O", 0.1825, 0.8511, 0.9629], ["O", 0.4781, 0.0451, 0.6869], ["Y", 0.3399, 0.5121, 0.6795], ["O", 0.2059, 0.297, 0.8428], ["O", 0.3447, 0.8078, 0.7581], ["O", 0.1854, 0.3407, 0.6506], ["O", 0.1781, 0.3541, 0.9586], ["O", 0.5093, 0.5117, 0.6492], ["Mg", 0.6062, 0.5573, 0.7133], ["Y", 0.1869, 0.6711, 0.8755], ["Y", 0.3506, 0.5324, 0.9382], ["O", 0.6826, 0.5732, 0.7537], ["Mg", 0.0447, 0.9245, 0.8144], ["O", 0.0296, 0.5482, 0.7673], ["Y", 0.703, 0.2228, 0.8003], ["Mg", 0.1674, 0.6915, 0.9433], ["Y", 0.5893, 0.8772, 0.7748], ["Y", 0.0115, 0.3509, 0.9312], ["Mg", 0.5958, 0.6127, 0.8832]]}, "definitions": "The barrier for holes is the channel's valence edge less the insulator's, and that for electrons is the insulator's conduction edge less the channel's. By our own rule, the glass's valence edge passes over one filled level for every 20 anions, which in oxides usually puts it 0.2 to 0.7 eV under the highest, and with nitrogen can put it further. Its conduction edge passes over up to as many empty levels that are spread over fewer than ten atoms.", "run_times": ["r²SCAN and HSE06 on the channel's crystal (4 atoms): 11 s on 16 vCPUs (Intel Xeon).", "melt, quench and vibrations of the glass with PET-MAD, 6 runs (101 atoms): 1,499 to 1,722 s each on 4 vCPUs (AMD EPYC).", "r²SCAN relaxation of the glass in the DFT code, 6 runs (101 atoms): 136 to 743 s each on 16 vCPUs (AMD EPYC, Intel Xeon).", "levels of the glass in the DFT code, once with HSE06 and twice with dielectric-dependent PBE0, 6 runs (101 atoms): 193 to 607 s each on 16 vCPUs (AMD EPYC, Intel Xeon).", "melt and quench of the insulator on the channel with PET-MAD, 10 runs (285 atoms): 674 to 2,874 s each on 16 vCPUs (AMD EPYC, Intel Xeon).", "r²SCAN relaxation of the stack in the DFT code, 10 runs (375 atoms): 309 to 876 s each on 16 vCPUs (AMD EPYC, Intel Xeon)."]}